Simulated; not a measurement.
{"material": "amorphous Ti₃₅Al₃₄Hf₃₁ oxide", "family": "amorphous high-κ oxides", "design": {"base": "Al", "second": "Ti", "second_percent": 35, "third": "Hf", "third_percent": 31, "fourth": null, "fourth_percent": 0, "nitrogen": 0}, "nominal_atomic_percent": {"Al": 12.01, "Hf": 10.95, "O": 64.66, "Ti": 12.37}, "method": "One cell of this glass, which learned potentials quenched from the melt and DFT then relaxed. One cell's values scatter about the glass's. Springs kept the hot anions from pairing. So fast a quench leaves more disorder than a real glass has, and the composition may really crystallise or unmix. VASP then calculated the cells in r²SCAN+rVV10 at one k-point, without spin. A cell counts as relaxed if no force is over 0.15 eV/Å. A learned potential proposes how the ions follow a strain or a field, and directions in which it slides are pinned. That can leave one cell's modulus a fifth too high. The moduli are Voigt's averages, an upper bound. Neighbours are counted within 1.32 times the cation's usual distance to its three nearest anions, and their means are over the cations. The mean bond length averages each kind of bond's median. The formation energy is from the elements' crystals and molecules, whose runs had their own cutoff and k-meshes, with no correction. The electrons' responses are plain r²SCAN's. The spectrum is of independent electrons on a finer mesh, with the empty bands raised by HSE06's shift. Tauc's line is fitted where α is 30,000 to 200,000 per cm, and no gap is given where it ends well below the cells' lowest transitions. The index is at 633 nm, from ε∞ in a finite field, with that spectrum's dispersion.", "check_against_measurements": {"summary": "Against measurements on dense films and bulk glasses of oxides and oxynitrides, this method's mean error, and its root-mean-square error in a change, were: density 1% low and 5% (45 cases); Young's modulus 18% low and 21% (29 cases); index 1% high and 3% (34 cases); dielectric constant κ 3% low and 37% (76 cases); Tauc gap 13% low and 23% (31 cases, and 1 with no value). Over amorphous materials of all sorts, they were 1% high and 2% for 50 bond lengths, and 1% high and 13% for 53 coordination numbers. No formation energy or thermal conductivity was compared.", "properties": {"density": {"bar": "met", "least_change_taken_as_resolved": "12%"}, "Young's modulus": {"bar": "missed, with an error in a change of 21% (23% among films), against a bar of 11% and 64% for predicting no change", "least_change_taken_as_resolved": "26%"}, "refractive index": {"bar": "missed, with an error in a change of 4.1% among films, against a bar of 3.5% and 19% for predicting no change", "least_change_taken_as_resolved": "7%"}, "dielectric constant κ": {"bar": "missed, with an error in a change of 37% (45% among films), against a bar of 15% and 90% for predicting no change", "least_change_taken_as_resolved": "57%"}, "Tauc gap": {"bar": "missed, with an error in a change of 23%, against a bar of 9% and 39% for predicting no change", "least_change_taken_as_resolved": "26%"}, "mean bond length": {"bar": "missed, with an error in a change of 2.7% among films, against a bar of 2% and 22% for predicting no change", "least_change_taken_as_resolved": "4%"}, "mean coordination number": {"bar": "missed, with an error in a change of 13% (15% among films), against a bar of 10% and 69% for predicting no change", "least_change_taken_as_resolved": "17%"}}}, "atoms_in_the_cell": {"Al": 12, "Hf": 11, "O": 66, "Ti": 13}, "density_g_per_cm3": 5.611, "youngs_modulus_gpa": 131.779, "mean_coordination": 5.5, "mean_bond_length_angstrom": 1.961, "formation_energy_ev_per_atom": -3.383, "bulk_modulus_gpa": 109.913, "shear_modulus_gpa": 50.677, "failures": [], "structure_from_the_learned_potential": {"cubic_cell_side_angstrom": 10.562, "positions_angstrom": {"Al": [[2.956, 7.882, 4.062], [10.164, 4.161, 10.252], [0.208, 6.856, 0.231], [1.553, 5.626, 8.118], [8.189, 8.616, 6.361], [1.04, 1.312, 5.328], [1.556, 2.473, 7.836], [2.301, 9.333, 9.572], [3.044, 1.545, 10.208], [3.409, 7.283, 1.208], [9.806, 8.764, 9.045], [7.526, 2.696, 0.136]], "Hf": [[6.011, 5.132, 2.105], [10.284, 0.923, 10.342], [5.37, 0.048, 0.51], [6.082, 6.411, 5.591], [3.109, 2.8, 3.02], [7.783, 8.339, 0.535], [7.299, 0.312, 8.11], [2.535, 10.406, 2.26], [4.202, 4.115, 7.969], [9.095, 2.855, 7.774], [5.626, 9.213, 3.682]], "O": [[6.412, 9.166, 1.766], [2.95, 2.83, 8.975], [0.633, 10.124, 5.352], [9.104, 7.148, 9.653], [8.304, 9.048, 8.072], [4.799, 1.575, 10.081], [6.579, 4.678, 6.636], [5.185, 7.477, 7.425], [2.193, 4.242, 2.056], [7.1, 4.216, 0.832], [3.284, 10.188, 0.321], [9.201, 9.748, 10.484], [9.482, 4.413, 6.471], [0.486, 0.079, 1.742], [2.699, 8.206, 5.822], [4.256, 10.055, 5.015], [2.538, 1.795, 1.341], [3.655, 7.944, 10.16], [7.324, 2.219, 8.993], [5.831, 4.884, 4.187], [1.716, 6.817, 1.362], [7.931, 6.712, 7.125], [8.99, 9.027, 3.451], [2.318, 6.236, 3.948], [9.309, 0.887, 8.565], [0.986, 6.338, 6.55], [4.749, 2.224, 4.513], [6.838, 1.432, 1.25], [1.57, 0.607, 9.484], [0.488, 9.06, 7.806], [2.054, 3.641, 4.608], [6.764, 8.415, 5.295], [5.659, 5.15, 8.952], [7.975, 6.209, 4.646], [4.731, 7.462, 4.423], [0.856, 8.382, 10.034], [1.506, 8.932, 3.399], [3.235, 9.402, 8.065], [6.605, 7.183, 9.905], [9.623, 7.582, 1.496], [9.916, 1.192, 4.128], [0.275, 2.93, 9.092], [5.416, 0.026, 7.132], [7.315, 2.748, 3.921], [8.712, 4.504, 9.114], [6.643, 9.869, 9.774], [5.06, 2.634, 6.891], [0.606, 5.572, 9.53], [7.675, 2.24, 6.34], [9.7, 7.922, 5.727], [4.966, 3.261, 2.258], [10.27, 5.972, 3.854], [2.544, 1.435, 6.533], [2.123, 1.14, 3.826], [8.219, 10.419, 6.119], [0.185, 2.114, 6.667], [10.315, 5.136, 1.184], [4.637, 0.442, 2.521], [7.328, 6.805, 2.184], [2.018, 4.152, 7.22], [6.82, 0.326, 3.937], [4.601, 6.048, 1.141], [9.32, 2.583, 0.435], [3.234, 5.892, 8.638], [3.713, 8.535, 2.474], [4.074, 5.21, 6.129]], "Ti": [[8.888, 7.165, 3.13], [4.792, 6.83, 9.188], [6.064, 1.835, 2.891], [4.27, 1.167, 6.016], [1.066, 5.486, 2.482], [0.853, 8.52, 6.222], [2.37, 5.143, 5.494], [7.706, 6.034, 8.8], [6.221, 3.428, 5.456], [8.217, 1.159, 4.869], [9.514, 5.95, 5.672], [10.494, 10.014, 3.446], [4.257, 8.965, 6.746]]}}, "structure_relaxed_by_dft": {"cubic_cell_side_angstrom": 10.548, "positions_angstrom": {"Al": [[2.957, 7.873, 4.059], [10.14, 4.155, 10.251], [0.205, 6.848, 0.237], [1.548, 5.612, 8.117], [8.172, 8.607, 6.364], [1.027, 1.297, 5.322], [1.549, 2.456, 7.829], [2.29, 9.323, 9.542], [3.038, 1.545, 10.19], [3.397, 7.271, 1.199], [9.806, 8.764, 9.033], [7.507, 2.692, 0.136]], "Hf": [[5.991, 5.119, 2.097], [10.279, 0.934, 10.334], [5.347, 0.036, 0.5], [6.067, 6.398, 5.599], [3.106, 2.795, 3.009], [7.764, 8.347, 0.508], [7.298, 0.317, 8.1], [2.529, 10.387, 2.261], [4.2, 4.098, 7.97], [9.077, 2.862, 7.764], [5.634, 9.19, 3.67]], "O": [[6.411, 9.17, 1.753], [2.94, 2.826, 8.963], [0.624, 10.098, 5.349], [9.097, 7.141, 9.627], [8.306, 9.039, 8.069], [4.796, 1.571, 10.048], [6.581, 4.665, 6.628], [5.171, 7.454, 7.42], [2.241, 4.265, 2.033], [7.086, 4.221, 0.816], [3.26, 10.18, 0.322], [9.195, 9.747, 10.471], [9.492, 4.428, 6.484], [0.484, 0.08, 1.744], [2.708, 8.2, 5.817], [4.248, 10.037, 4.988], [2.53, 1.797, 1.339], [3.643, 7.944, 10.141], [7.317, 2.221, 8.979], [5.827, 4.875, 4.182], [1.707, 6.812, 1.37], [7.899, 6.718, 7.111], [8.975, 8.982, 3.478], [2.315, 6.233, 3.951], [9.297, 0.886, 8.554], [0.999, 6.343, 6.556], [4.743, 2.217, 4.499], [6.824, 1.423, 1.241], [1.572, 0.614, 9.452], [0.524, 9.079, 7.813], [2.045, 3.652, 4.584], [6.739, 8.409, 5.311], [5.654, 5.14, 8.938], [7.966, 6.205, 4.638], [4.724, 7.444, 4.415], [0.856, 8.37, 10.027], [1.508, 8.917, 3.399], [3.256, 9.402, 8.051], [6.596, 7.174, 9.878], [9.589, 7.568, 1.479], [9.902, 1.18, 4.121], [0.276, 2.921, 9.093], [5.424, 0.03, 7.093], [7.31, 2.741, 3.911], [8.702, 4.504, 9.111], [6.633, 9.847, 9.752], [5.045, 2.634, 6.866], [0.602, 5.56, 9.532], [7.668, 2.237, 6.333], [9.696, 7.914, 5.769], [4.965, 3.259, 2.255], [10.255, 5.978, 3.852], [2.53, 1.427, 6.526], [2.117, 1.137, 3.831], [8.201, 10.407, 6.119], [0.177, 2.114, 6.655], [10.302, 5.114, 1.205], [4.627, 0.441, 2.508], [7.279, 6.806, 2.179], [2.013, 4.142, 7.208], [6.815, 0.319, 3.926], [4.596, 6.043, 1.107], [9.295, 2.581, 0.442], [3.229, 5.874, 8.634], [3.712, 8.516, 2.466], [4.078, 5.199, 6.122]], "Ti": [[8.854, 7.128, 3.107], [4.78, 6.812, 9.185], [6.054, 1.821, 2.879], [4.256, 1.153, 5.999], [1.078, 5.467, 2.49], [0.868, 8.507, 6.233], [2.368, 5.138, 5.497], [7.691, 6.026, 8.786], [6.213, 3.417, 5.442], [8.204, 1.155, 4.859], [9.504, 5.957, 5.666], [10.473, 9.981, 3.44], [4.272, 8.952, 6.729]]}}, "run_times": ["melt and quench on the learned potential PET-MAD-S 1.6 (with VASP's single points, to correct its pressure), 6 runs (99 to 102 atoms): 3,635 to 12,279 s each on 4 vCPUs (AMD EPYC, Intel Xeon).", "r²SCAN+rVV10 relaxation in VASP, 6 runs (99 to 102 atoms): 339 to 2,996 s each on 16 vCPUs (AMD EPYC, Intel Xeon).", "r²SCAN response to a field in VASP, 4 runs (99 to 102 atoms): 1,204 to 2,258 s each on 16 vCPUs (AMD EPYC, Intel Xeon).", "r²SCAN+rVV10 force constants in VASP, 4 runs (99 to 102 atoms): 732 to 1,026 s each on 16 vCPUs (AMD EPYC).", "r²SCAN+rVV10 elastic constants in VASP, 6 runs (99 to 102 atoms): 753 to 1,406 s each on 16 vCPUs (AMD EPYC, Intel Xeon).", "HSE06 levels in VASP, 4 runs (99 to 102 atoms): 154 to 388 s each on 16 vCPUs (AMD EPYC, Intel Xeon).", "r²SCAN optical spectrum in VASP, 4 runs (99 to 102 atoms): 521 to 1,048 s each on 16 vCPUs (AMD EPYC, Intel Xeon)."]}